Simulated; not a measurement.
{"formula": "Ti3Sn", "space_group": "Cmcm", "property": "shifts of the vibrations at Γ with pressure", "method": {"name": "harmonic modes at Γ, from force constants by displacements in r²SCAN, in cells with 2% less and more volume, with the shape and atoms relaxed, in the same magnetic order", "program": "The DFT code, with our own scripts for the modes and their slopes", "known_error": "In our only test on a metal, Sb, the slope was nearly twice the measured one, while in 14 insulators without moments, half of 62 measured slopes, all under 10 cm⁻¹ per GPa, were met within 0.4."}, "notes": ["A Grüneisen parameter is −d ln ν/d ln V, and a slope is that times the frequency over the bulk modulus, both at zero pressure and 0 K.", "In our tests, two codes' Grüneisen parameters differed by up to 0.15 for lines above 170 cm⁻¹, and mostly by up to 0.4 for those from 90 to 150, and none under 90 was compared. For a line near 90 cm⁻¹ that pressure softens fast, they were −5.9 and −4.4.", "The magnetic order lowers the symmetry, and so splits some lines. Their means are given.", "The k-points can move a metal's low modes far: in our tests a denser mesh raised one by half in one metal, and made a large imaginary one real in another.", "The values leave out spin–orbit coupling.", "The remaining notes are on the crystal's structure and ground state.", "r²SCAN can give a metal moments that are too large, or that the real one lacks, and can choose the wrong order."], "caution": "Some of these results are doubtful; see the notes after them.", "values": {"highest_mode_slope_cm-1_per_GPa": 4.4, "highest_mode_gruneisen_parameter": 1.86, "least_gruneisen_parameter_of_modes_from_50_cm-1": 0.5, "modes": [{"frequency_cm-1": 96, "symmetry": "B1g", "allowed_in": "Raman", "gruneisen_parameter": 0.5, "slope_cm-1_per_GPa": 0.4, "kinetic_energy_and_motion": "Sn 57%, Ti 43%"}, {"frequency_cm-1": 117, "symmetry": "B3g", "allowed_in": "Raman", "gruneisen_parameter": 1.1, "slope_cm-1_per_GPa": 1.2, "kinetic_energy_and_motion": "Sn 78%, Ti 22%"}, {"frequency_cm-1": 117, "symmetry": "Ag", "allowed_in": "Raman", "gruneisen_parameter": 0.6, "slope_cm-1_per_GPa": 0.6, "kinetic_energy_and_motion": "Sn 77%, Ti 23%"}, {"frequency_cm-1": 120, "symmetry": "B1g", "allowed_in": "Raman", "gruneisen_parameter": 0.7, "slope_cm-1_per_GPa": 0.8, "kinetic_energy_and_motion": "Ti 91%"}, {"frequency_cm-1": 151, "symmetry": "B2g", "allowed_in": "Raman", "gruneisen_parameter": 1.2, "slope_cm-1_per_GPa": 1.7, "kinetic_energy_and_motion": "Ti 100%"}, {"frequency_cm-1": 172, "symmetry": "Ag", "allowed_in": "Raman", "gruneisen_parameter": 1.43, "slope_cm-1_per_GPa": 2.2, "kinetic_energy_and_motion": "Ti 93%"}, {"frequency_cm-1": 172, "symmetry": "B3u", "allowed_in": "infrared", "gruneisen_parameter": 1.48, "slope_cm-1_per_GPa": 2.3, "kinetic_energy_and_motion": "Ti 64%, Sn 36%"}, {"frequency_cm-1": 184, "symmetry": "B1u", "allowed_in": "infrared", "gruneisen_parameter": 1.73, "slope_cm-1_per_GPa": 2.9, "kinetic_energy_and_motion": "Ti 60%, Sn 40%"}, {"frequency_cm-1": 184, "symmetry": "B2u", "allowed_in": "infrared", "gruneisen_parameter": 1.71, "slope_cm-1_per_GPa": 2.9, "kinetic_energy_and_motion": "Sn 54%, Ti 46%"}, {"frequency_cm-1": 187, "symmetry": "B1g", "allowed_in": "Raman", "gruneisen_parameter": 1.4, "slope_cm-1_per_GPa": 2.4, "kinetic_energy_and_motion": "Ti 98%"}, {"frequency_cm-1": 188, "symmetry": "B3g", "allowed_in": "Raman", "gruneisen_parameter": 1.49, "slope_cm-1_per_GPa": 2.6, "kinetic_energy_and_motion": "Ti 98%"}, {"frequency_cm-1": 214, "symmetry": "B2u", "allowed_in": "infrared", "gruneisen_parameter": 1.74, "slope_cm-1_per_GPa": 3.4, "kinetic_energy_and_motion": "Ti 100%"}, {"frequency_cm-1": 223, "symmetry": "B3u", "allowed_in": "infrared", "gruneisen_parameter": 1.81, "slope_cm-1_per_GPa": 3.7, "kinetic_energy_and_motion": "Ti 94%"}, {"frequency_cm-1": 226, "symmetry": "B1u", "allowed_in": "infrared", "gruneisen_parameter": 1.37, "slope_cm-1_per_GPa": 2.9, "kinetic_energy_and_motion": "Ti 85%"}, {"frequency_cm-1": 227, "symmetry": "Au", "allowed_in": "neither Raman nor infrared", "gruneisen_parameter": 1.63, "slope_cm-1_per_GPa": 3.4, "kinetic_energy_and_motion": "Ti 100%"}, {"frequency_cm-1": 230, "symmetry": "Ag", "allowed_in": "Raman", "gruneisen_parameter": 1.79, "slope_cm-1_per_GPa": 3.8, "kinetic_energy_and_motion": "Ti 86%"}, {"frequency_cm-1": 238, "symmetry": "Ag", "allowed_in": "Raman", "gruneisen_parameter": 1.86, "slope_cm-1_per_GPa": 4.1, "kinetic_energy_and_motion": "Ti 98%"}, {"frequency_cm-1": 239, "symmetry": "B1g", "allowed_in": "Raman", "gruneisen_parameter": 1.86, "slope_cm-1_per_GPa": 4.1, "kinetic_energy_and_motion": "Ti 68%, Sn 32%"}, {"frequency_cm-1": 242, "symmetry": "B3g", "allowed_in": "Raman", "gruneisen_parameter": 1.93, "slope_cm-1_per_GPa": 4.3, "kinetic_energy_and_motion": "Ti 81%, Sn 19%"}, {"frequency_cm-1": 258, "symmetry": "B2u", "allowed_in": "infrared", "gruneisen_parameter": 1.45, "slope_cm-1_per_GPa": 3.4, "kinetic_energy_and_motion": "Ti 99%"}, {"frequency_cm-1": 260, "symmetry": "B3u", "allowed_in": "infrared", "gruneisen_parameter": 1.86, "slope_cm-1_per_GPa": 4.4, "kinetic_energy_and_motion": "Ti 87%"}], "bulk_modulus_GPa": 109, "percent_change_of_axes_for_1_percent_of_volume": {"a": 0.32, "b": 0.37, "c": 0.31}}, "structure": {"cell": {"a": 5.736, "b": 10.629, "c": 4.739}, "sites": [["Ti", "4c", 0, 0.1826, 0.25], ["Ti", "8g", 0.2365, 0.9283, 0.25], ["Sn", "4c", 0, 0.6667, 0.25]], "relaxed_in": "r²SCAN", "starting_structure": "a calculated one from the Materials Project"}, "ground_state": {"method": "r²SCAN", "program": "dft", "energy_above_hull_meV_per_atom": 5, "magnetic_order": "antiferromagnetic"}, "notes_on_the_results": {"notes": ["If it's really a metal, free electrons largely hide the infrared lines.", "A separate calculation of its harmonic spectrum, by frozen waves, found no imaginary mode at its own wavevectors.", "The remaining notes are on the crystal's structure and ground state.", "The crystal lies 5 meV per atom above another structure of this formula, one built by analogy in space group Pm-3n.", "In its magnetic order, a distortion strains the crystal by up to 0.9% and shifts atoms by up to 0.08 Å, which is averaged out in the structure that is given."]}, "run_times": {"this_property": ["r²SCAN relaxation in a fixed cell, 9 runs (16 atoms, 320 k-points, spin-polarised): from 54 s (3 steps) to 98 s (6 steps) on 16 vCPUs (AMD EPYC), summing to 11 min.", "r²SCAN finite-difference Γ-point phonons with their ground state, 3 runs (16 atoms, 320 k-points, spin-polarised): 55 to 61 min each on 16 vCPUs (AMD EPYC), summing to 2.9 h.", "Together these used 50 vCPU-hours."]}}